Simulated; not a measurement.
{"formula": "Cs2K4Cu2O5", "space_group": "C2", "property": "orbital make-up of the electronic states", "method": {"name": "r²SCAN+U (U = 3 eV on Cu), with Löwdin's projections of the states", "program": "our DFT code", "known_error": "In our tests on eleven compounds of Cr to Ni, VASP's U, which acts on other orbitals than our DFT code's, gave the d states 1 to 9 points more of the valence edge, in one made the lowest empty state another band's, and moved the d states' centre up by up to 0.4 eV and the anion's p down by up to 0.6 in the five where those were compared, while another choice of orbitals often changes a share by 10 to 60% of itself."}, "notes": ["Our DFT code projects the states on free atoms' orbitals, made orthogonal by Löwdin's method, and our own script averages over energy, so counts and shares are approximate.", "A shell's centre is the mean energy of the middle 80% of its filled states, over all its element's atoms, and its marks are the means around their 10% and 90% points. Its count includes its share of the bonds, so a formally empty shell has one too.", "What a shell has below the lowest energy that is counted, as in the 2s bands of N, O and F, is left out, so its count can be short.", "Energies are from the valence-band top, and states are counted down to −12 eV, or −17 for Cs 5p and K 3p. A shell may have gaps between its marks, so its centre is a mean and needn't be a level. Weight in a distant band can pull a mark far out, and the centre too.", "The U lowers the filled states of the shell that it acts on and raises the empty ones, so these figures depend on its size.", "The shares of the highest filled and the lowest empty state are means over any states that are degenerate with them. Those within 0.3 eV can differ, since a flatter band nearby can outweigh that state.", "The rest of the states lies in shells that aren't named, such as most elements' outer s, or in no orbital, as between the atoms. Most metals' empty p shells aren't projected on, so their neighbours' counts and shares take in part of that weight.", "The empty d shell of Cs isn't projected on, so the other atoms' shares take in part of that weight.", "These states are calculated without spin–orbit coupling, which would split Cs 5p.", "The remaining notes are on the crystal's structure and ground state.", "In our tests on ten oxides and oxychlorides of divalent Cu, the gap in r²SCAN with a U missed measured ones by 0.4 eV on average, and was from 1.0 too narrow to 0.4 too wide.", "r²SCAN+U can choose the wrong magnetic order, or give one to a crystal that really has none.", "With a U, an order of the d orbitals can distort a crystal far more than it really does."], "caution": "The crystal's structure or ground state is in some doubt; see the notes after the results.", "values": {"filled_shells": {"Cs 5p": {"electrons_per_atom": 5.9, "centre_eV": -8.77, "lower_mark_eV": -9.2, "upper_mark_eV": -8.2}, "K 3p": {"electrons_per_atom": 5.9, "centre_eV": -13.29, "lower_mark_eV": -13.6, "upper_mark_eV": -13.1}, "Cu 3d": {"electrons_per_atom": 9.3, "centre_eV": -3.6, "lower_mark_eV": -4.9, "upper_mark_eV": -1.1}, "O 2p": {"electrons_per_atom": 5.3, "centre_eV": -1.62, "lower_mark_eV": -4.1, "upper_mark_eV": -0.3}}, "shares_within_0.3_eV_of_the_valence_band_top_percent": {"O 2p": 72, "Cu 3d": 22, "the rest": 6}, "shares_within_0.3_eV_of_the_conduction_band_bottom_percent": {"Cu 3d": 50, "O 2p": 43, "the rest": 7}, "shares_of_the_highest_filled_state_percent": {"O 2p": 74, "Cu 3d": 22, "the rest": 4}, "shares_of_the_lowest_empty_state_percent": {"Cu 3d": 52, "O 2p": 39, "the rest": 9}}, "structure": {"cell": {"a": 6.961, "b": 11.302, "c": 6.816, "beta": 90.29}, "sites": [["Cs", "4c", 0.1681, 0, 0.2983], ["K", "2a", 0, 0.2672, 0], ["K", "2a", 0, 0.7374, 0], ["K", "2b", 0, 0.2788, 0.5], ["K", "2b", 0, 0.7156, 0.5], ["Cu", "4c", 0.1973, 0.4988, 0.1901], ["O", "2a", 0, 0.5093, 0], ["O", "4c", 0.2029, 0.8586, 0.7177], ["O", "4c", 0.2069, 0.1461, 0.7346]], "relaxed_in": "r²SCAN+U (U = 3 eV on Cu)", "starting_structure": "a calculated one from the Open Quantum Materials Database"}, "ground_state": {"method": "r²SCAN+U", "program": "our DFT code", "energy_above_hull_meV_per_atom": 24, "magnetic_order": "antiferromagnetic"}, "notes_on_the_results": {"notes": ["The highest energy at which Cs 5p holds most of the states is −8.13 eV, and the next band begins 2.25 eV above that. The highest energy at which K 3p holds most of the states is −12.93 eV, and the next band begins 3.65 eV above that.", "The remaining notes are on the crystal's structure and ground state.", "The crystal's relaxation began in space group C2/m with 13 atoms in the primitive cell, and didn't keep that symmetry.", "The electrons with a U may settle in several states, and this is the lowest that a search found in this cell."]}, "run_times": {"this_property": ["Our DFT code, r²SCAN+U single point with density of states (26 atoms, 48 k-points, 360-point k-mesh for the density of states, spin-polarised): 9.6 min on 16 vCPUs (Intel Xeon)."]}}